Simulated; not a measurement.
{"formula": "BiCoSeO6", "space_group": "P-31c", "property": "phonon spectrum", "method": {"name": "harmonic phonons by finite displacements in r²SCAN+U", "program": "The DFT code for the forces and phonopy 4.13 for the interpolation, with our own scripts for the force constants and sums", "known_error": "In our tests of r²SCAN on insulators without moments, the highest optical frequency at Γ, without any longitudinal shift, was typically 1.3% from the measured one (91 crystals) and the entropy at 298 K 1.2% (62), with nine in ten within about 6 and 4%, but one soft polar mode was 30% too low."}, "notes": ["The force constants are from frozen waves at 4 distinct wavevectors, on a superlattice that is at least 9 Å across.", "The LO–TO splitting is from Born charges and ε∞ found by perturbation theory with r²SCAN+U.", "On a superlattice under 10 Å across the displacements may be off by 5% or more, since it has few of the long waves on which they rest.", "The sums over the modes are given whether or not the crystal survives to each temperature, and leave out anharmonicity and thermal expansion.", "An instability between the calculated wavevectors could be missed, as could a weak one to a uniform strain.", "The Debye temperature is that of a Debye spectrum with the same mean frequency, and can lie far from the usual one, which rests on the sound waves.", "The dispersion's lines are in the reciprocal axes of the conventional cell, and run from Γ up to the wave that doubles the primitive cell. A point with * is interpolated, which is least sure for the lowest branches, and can make a real mode imaginary. At ζ = 0 the longitudinal modes have their shift for that direction. On a superlattice under 10 Å across, a low mode with * can be off by half or more, as one was in our test of HfVGe.", "The vibrations are calculated without spin–orbit coupling, which can shift them with such heavy atoms.", "The remaining notes are on the crystal's structure and ground state.", "In a compound of low-spin Fe, Co or Ni without moments, the gap in r²SCAN+U can be too wide as well as too narrow.", "With spin–orbit coupling a gap in r²SCAN+U is usually too narrow, so it needn't be nearer the real one than the gap without."], "structure": {"cell": {"a": 4.902, "c": 10.017}, "sites": [["Bi", "2b", 0, 0, 0], ["Co", "2c", "1/3", "2/3", 0.25], ["Se", "2d", "2/3", "1/3", 0.25], ["O", "12i", 0.0131, 0.3821, 0.6477]], "relaxed_in": "r²SCAN+U (U = 2.3 eV on Co)", "starting_structure": "a guess, made by putting other elements into another crystal's structure, and relaxing or resizing it with learned potentials"}, "values": {"has_imaginary_modes": false, "highest_frequency_cm-1": 730, "optical_frequencies_at_gamma_cm-1": [76, 76, 97, 103, 103, 111, 111, 147, 160, 235, 240, 240, 259, 259, 279, 298, 317, 356, 361, 361, 377, 380, 380, 404, 404, 412, 412, 502, 502, 515, 515, 520, 520, 547, 548, 548, 555, 555, 586, 596, 596, 615, 617, 620, 655, 655, 699, 699, 699, 710, 723], "frequencies_at_zone_boundary_cm-1": {"M": [52, 68, 75, 76, 87, 93, 106, 110, 128, 142, 160, 183, 227, 231, 263, 279, 281, 284, 298, 310, 323, 331, 334, 335, 349, 357, 416, 420, 421, 427, 504, 513, 520, 523, 533, 537, 544, 556, 573, 579, 586, 586, 594, 601, 602, 615, 633, 664, 664, 666, 687, 693, 713, 720], "A": [52, 52, 52, 52, 89, 89, 109, 109, 109, 109, 176, 176, 250, 250, 250, 250, 279, 279, 306, 306, 369, 369, 371, 371, 371, 371, 408, 408, 408, 408, 515, 515, 515, 515, 534, 534, 534, 534, 564, 564, 564, 564, 588, 588, 618, 618, 683, 683, 683, 683, 703, 703, 721, 721], "L": [76, 76, 79, 79, 83, 83, 104, 104, 144, 144, 166, 166, 229, 229, 276, 276, 285, 285, 301, 301, 331, 331, 332, 332, 353, 353, 421, 421, 422, 422, 514, 514, 525, 525, 531, 531, 553, 553, 576, 576, 586, 586, 597, 597, 604, 604, 632, 632, 682, 682, 695, 695, 712, 712]}, "dispersion_cm-1": {"(ζ, 0, 0)": {"ζ = 0": [0, 0, 0, 76, 77, 97, 103, 103, 111, 146, 147, 160, 235, 240, 241, 259, 259, 279, 298, 317, 356, 361, 362, 377, 380, 380, 404, 412, 412, 413, 502, 512, 515, 520, 520, 547, 548, 548, 554, 555, 586, 596, 596, 615, 617, 620, 652, 655, 667, 699, 699, 699, 710, 723], "ζ = 1/4*": [40, 62, 72, 80, 98, 98, 115, 115, 122, 129, 168, 177, 215, 223, 245, 257, 259, 273, 301, 321, 336, 345, 368, 369, 370, 375, 405, 412, 414, 416, 504, 516, 519, 528, 530, 541, 548, 551, 559, 560, 575, 576, 597, 611, 613, 622, 636, 662, 666, 686, 694, 703, 711, 722], "ζ = 1/2": [52, 68, 75, 76, 87, 93, 106, 110, 128, 142, 160, 183, 227, 231, 263, 279, 281, 284, 298, 310, 323, 331, 334, 335, 349, 357, 416, 420, 421, 427, 504, 513, 520, 523, 533, 537, 544, 556, 573, 579, 586, 586, 594, 601, 602, 615, 633, 664, 664, 666, 687, 693, 713, 720]}, "(ζ, ζ, 0)": {"ζ = 0": [0, 0, 0, 76, 77, 97, 103, 103, 111, 146, 147, 160, 235, 240, 241, 259, 259, 279, 298, 317, 356, 361, 362, 377, 380, 380, 404, 412, 412, 413, 502, 512, 515, 520, 520, 547, 548, 548, 554, 555, 586, 596, 596, 615, 617, 620, 652, 655, 667, 699, 699, 699, 710, 723], "ζ = 1/3*": [75, 79, 79, 79, 88, 88, 128, 128, 151, 151, 188, 193, 222, 227, 227, 228, 277, 277, 298, 298, 330, 330, 338, 350, 386, 386, 398, 398, 426, 436, 497, 513, 529, 529, 529, 534, 538, 538, 580, 585, 585, 591, 591, 606, 606, 611, 611, 628, 682, 682, 698, 699, 699, 721], "ζ = 1/2": [52, 68, 75, 76, 87, 93, 106, 110, 128, 142, 160, 183, 227, 231, 263, 279, 281, 284, 298, 310, 323, 331, 334, 335, 349, 357, 416, 420, 421, 427, 504, 513, 520, 523, 533, 537, 544, 556, 573, 579, 586, 586, 594, 601, 602, 615, 633, 664, 664, 666, 687, 693, 713, 720]}, "(0, 0, ζ)": {"ζ = 0": [0, 0, 0, 76, 76, 103, 103, 111, 111, 147, 160, 173, 240, 240, 259, 259, 279, 280, 301, 317, 356, 361, 361, 377, 380, 380, 404, 404, 412, 412, 502, 502, 515, 515, 520, 520, 548, 548, 555, 555, 586, 590, 596, 596, 615, 620, 655, 655, 699, 699, 699, 710, 716, 723], "ζ = 1/4*": [28, 28, 47, 69, 69, 106, 106, 111, 111, 125, 171, 174, 243, 243, 256, 256, 279, 280, 302, 313, 361, 364, 364, 375, 378, 378, 405, 405, 411, 411, 509, 509, 516, 516, 521, 521, 546, 546, 557, 557, 582, 582, 587, 590, 616, 619, 666, 666, 695, 695, 700, 708, 718, 723], "ζ = 1/2": [52, 52, 52, 52, 89, 89, 109, 109, 109, 109, 176, 176, 250, 250, 250, 250, 279, 279, 306, 306, 369, 369, 371, 371, 371, 371, 408, 408, 408, 408, 515, 515, 515, 515, 534, 534, 534, 534, 564, 564, 564, 564, 588, 588, 618, 618, 683, 683, 683, 683, 703, 703, 721, 721]}}, "density_of_states": {"bin_width_cm-1": 40, "percent_of_modes": [0, 7, 7, 5, 3, 4, 5, 5, 7, 5, 7, 0, 4, 11, 9, 7, 4, 8, 1]}, "mean_frequency_cm-1": 400, "mean_frequency_by_element_cm-1": {"Bi": 92, "Co": 351, "Se": 321, "O": 473}, "debye_temperature_of_the_mean_frequency_K": 768, "widest_gap_cm-1": 57, "branch_groups": [{"branches": 30, "range_cm-1": [0, 439], "kinetic_energy_percent": {"O": 49, "Bi": 20, "Se": 17, "Co": 15}}, {"branches": 24, "range_cm-1": [496, 730], "kinetic_energy_percent": {"O": 89}}], "zero_point_energy_meV_per_atom": 74.5, "vibrational_free_energy_meV_per_atom": {"50 K": 74, "100 K": 73, "200 K": 64, "298 K": 50, "600 K": -30, "1000 K": -190}, "vibrational_entropy_J_per_K_mol_atoms": {"50 K": 1.4, "100 K": 4.6, "200 K": 11.3, "298 K": 17.6, "600 K": 32.1, "1000 K": 44.1}, "isochoric_heat_capacity_J_per_K_mol_atoms": {"50 K": 2.9, "100 K": 6.6, "200 K": 13.5, "298 K": 17.9, "600 K": 22.7, "1000 K": 24.1}, "isochoric_specific_heat_at_298_K_J_per_g_K": 0.364, "mean_on_site_force_constant_N_per_m": {"Bi": 138, "Co": 522, "Se": 601, "O": 241}, "rms_displacement_along_one_axis_at_298_K_Å": {"Bi": 0.076, "Co": 0.057, "Se": 0.056, "O": 0.079}, "rms_displacement_along_one_axis_at_0_K_Å": {"Bi": 0.032, "Co": 0.034, "Se": 0.031, "O": 0.054}, "rms_displacement_by_axis_at_298_K_Å": {"Bi": {"c": 0.075, "perpendicular to c": 0.076}, "Co": {"c": 0.066, "perpendicular to c": 0.052}, "Se": {"c": 0.062, "perpendicular to c": 0.053}, "O": {"c": 0.084, "perpendicular to c": 0.076}}}, "ground_state": {"method": "r²SCAN+U", "program": "dft", "energy_above_hull_meV_per_atom": 38, "magnetic_order": "none"}, "notes_on_the_results": {"notes": ["The optical frequencies at Γ are without the shift of the longitudinal modes, which takes none above the highest.", "The zone's boundary is listed only where a wave doubles the cell. The softest mode there has 67% of its kinetic energy on Bi, 14% on O and 12% on Se, and moves the atoms mostly perpendicular to c. Bi moves furthest."]}, "run_times": {"this_property": ["r²SCAN+U single point (18 atoms, 192 k-points): 21 s on 4 vCPUs (AMD EPYC).", "r²SCAN+U single point, 47 runs: from 13 s (18 atoms, 192 k-points) to 99 s (36 atoms, 96 k-points) on 16 vCPUs, summing to 31 min.", "r²SCAN+U DFPT permittivity and Born charges with their ground state (18 atoms, 75 k-points, further k-points of its own for the field's response): 21 s on 16 vCPUs (AMD EPYC).", "phonopy, phonon spectrum and thermal properties from given force constants (18 atoms): 5 s on 4 vCPUs (AMD EPYC).", "phonopy, phonon density of states from given force constants (18 atoms): 3 s on 4 vCPUs (AMD EPYC).", "phonopy, phonon dispersion from given force constants (18 atoms): 2 s on 4 vCPUs (AMD EPYC).", "Together these used 8.5 vCPU-hours."]}}